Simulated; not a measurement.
{"formula": "Ca6Ge2O", "space_group": "P2_1/c", "property": "spin–orbit splittings at the band edges", "method": {"name": "r²SCAN with spin–orbit coupling", "program": "dft", "known_error": "In our tests on 11 semiconductors with no atom heavier than tellurium, r²SCAN's split-off energies were typically 5% under the measured ones (in Carrier and Wei, arXiv:cond-mat/0403409), while its gaps are usually too narrow, and its spin splittings have had only one test against measurement (Sakano et al., arXiv:1205.3005)."}, "notes": ["The bands, and so the gap, were made self-consistent with spin–orbit coupling, with no atom moved.", "The crystal has an inversion, which with time reversal keeps every level twofold, so no band's spins are split.", "Coordinates of k are in the reciprocal axes of the conventional cell."], "caution": "The crystal's structure or ground state is in some doubt; see the notes after the results.", "values": {"r²SCAN_gap_without_the_coupling_eV": 0.58, "r²SCAN_gap_with_the_coupling_eV": 0.58, "valence_top_at": "zone-boundary point k = (0.5, 0, 0)", "conduction_bottom_at": "Γ", "valence_spin_splitting_meV": 0, "valence_spin_splitting_coefficient_α_eV_Å": 0, "conduction_spin_splitting_meV": 0, "conduction_spin_splitting_coefficient_α_eV_Å": 0}, "structure": {"cell": {"a": 6.779, "b": 6.91, "c": 11.775, "beta": 125.1}, "sites": [["Ca", "4e", 0.1741, 0.0142, 0.2442], ["Ca", "4e", 0.2381, 0.7151, 0.0366], ["Ca", "4e", 0.3221, 0.2024, 0.0376], ["Ge", "4e", 0.2604, 0.0425, 0.7502], ["O", "2a", 0, 0, 0]], "relaxed_in": "r²SCAN", "starting_structure": "a calculated one from the Alexandria database"}, "ground_state": {"method": "r²SCAN", "program": "dft", "energy_above_hull_meV_per_atom": 65, "magnetic_order": "none"}, "notes_on_the_results": {"notes": ["Without the coupling, neither edge is a threefold level that lies clear of the other bands, so no split-off energy is given.", "The remaining notes are on the crystal's structure and ground state.", "Learned potentials relaxed some other structures of this formula and put them higher, and DFT didn't calculate them, so one may still be lower.", "At its size, the gap in r²SCAN is typically 20 to 40% too narrow, by our tests, and can be under half the real one."]}, "run_times": {"this_property": ["r²SCAN+SOC single point with band energies (18 atoms, 36 k-points, with a search for the band edges over many further k-points): 44 s on 16 vCPUs (AMD EPYC)."]}}